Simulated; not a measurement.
{"formula": "Cs2NaTi3F12", "space_group": "R-3m", "property": "relaxed structure and formation energy", "method": {"name": "r²SCAN+U (U = 1.4 eV on Ti)", "program": "dft", "known_error": "On oxides and halides with a U in our tests, it missed measured formation enthalpies by 0.03 eV per atom and volumes by 1% on average. Its competing phases and elements may have used any of our builds. Put on one zero, their energies agreed within 0.13 meV per atom in nine of ten, but about one magnetic run in fifty ended in another state."}, "notes": ["A learned potential took the relaxation's first steps, and DFT finished it. No distortion of lower symmetry was looked for, except any that an order of spins or orbitals brings, so the crystal may be unstable against one.", "The hull is built from a list of measured and predicted phases of these elements, in the same method. Most of those were relaxed by a learned potential and then loosely by DFT, which in a few left the potential's cell as it was.", "The energies of the metals with a U, and of O₂, F₂ and Cl₂, each have a shift that is fitted to measured formation enthalpies.", "In our tests on fluorides of Cr and Co, the method favoured the metal's higher valence by about 0.2 eV per metal atom, which bears on the energy above the hull.", "A label such as F1 counts that element's sites, in the structure's order.", "The formation energy is relative to bcc Cs, bcc Na, Ti's fitted energy and F₂'s fitted energy.", "Our list of phases has no other structure of this formula, so none was compared.", "In our tests on five chlorides and bromides, the gap in r²SCAN with a U was up to 1.5 eV too narrow. We have tested no fluoride, whose gap may be several eV too narrow.", "r²SCAN+U can choose the wrong magnetic order, or give one to a crystal that really has none.", "A U can give moments to a compound with one d electron that really has none, as it does the metal SrVO₃, and VO₂, whose ions really pair."], "caution": "Some of these results are doubtful; see the notes after them.", "values": {"formation_energy_eV_per_atom": -3.544, "energy_above_hull_meV_per_atom": 0, "band_gap_eV": 1.92, "gap_is_direct": true, "least_direct_gap_eV": 1.92, "density_g_per_cm3": 3.59, "volume_Å3_per_atom": 16.96, "magnetic_order": "ferromagnetic", "kind_of_order_is_decided_in_this_method": false, "net_moment_μB_per_formula_unit": 3.0, "dimensions_of_bonding": 3, "is_polar": false, "nearest_neighbours_Å": {"Ti–F": 1.89, "Na–F": 2.29, "Cs–F": 3.15}, "neighbours": {"Cs": "9 F (3 at 3.15, 3 at 3.32 and 3 at 3.58 Å) [6 more F at 3.83 Å]", "Na": "6 F at 2.29 Å [NaF₆ octahedron, angles 83 to 97°]", "Ti": "6 F (2 at 1.89 and 4 at 2.02 Å) [TiF₆ octahedron, angles 84 to 96°]", "F1": "2 Ti at 2.02 Å (141° apart) and 2 Cs at 3.32 and 3.58 Å", "F2": "1 Ti at 1.89 Å, 1 Na at 2.29 Å and 1 Cs at 3.15 Å"}, "shortest_distances_of_other_pairs_Å": {"Na–Ti": 3.75, "Ti–Ti": 3.81}, "lowest_mixture_of_other_formulas": [{"formula": "CsTiF4", "space_group": "P4/nmm", "share_of_atoms": 0.667, "formation_energy_eV_per_atom": -3.555, "structure_is_from": "the Materials Project"}, {"formula": "NaTiF4", "space_group": "Pbcn", "share_of_atoms": 0.333, "formation_energy_eV_per_atom": -3.501, "structure_is_from": "the Materials Project"}], "energy_above_that_mixture_meV_per_atom": -7}, "structure": {"cell": {"a": 7.615, "c": 18.236}, "sites": [["Cs", "6c", 0, 0, 0.3799], ["Na", "3a", 0, 0, 0], ["Ti", "9d", 0.5, 0, 0.5], ["F", "18h", 0.1317, 0.8683, 0.178], ["F", "18h", 0.1493, 0.8507, 0.9364]], "relaxed_in": "r²SCAN+U (U = 1.4 eV on Ti)", "before_relaxation": {"source": "a calculated one from the Alexandria database", "space_group": "R-3m", "cell": {"a": 7.697, "c": 18.508}, "sites": [["Cs", "6c", 0, 0, 0.3791], ["Na", "3a", 0, 0, 0], ["Ti", "9d", 0.5, 0, 0.5], ["F", "18h", 0.1308, 0.8692, 0.1768], ["F", "18h", 0.1513, 0.8487, 0.9358]]}}, "notes_on_the_results": {"notes": ["Through its 6 F, Na shares corners with 6 Ti. Through its 6 F, Ti shares corners with 2 Na and 4 Ti (Ti–F–Ti 141°). That count leaves out Cs.", "The magnetic order is undecided, since the lowest states are too close to rank with confidence.", "Occupations of the d shells' natural orbitals, out of 1 for each spin, with U = 1.4 eV on Ti: Ti, majority 0.99, 0.21, 0.15, 0.11, 0.10 and minority 0.19, 0.15, 0.10, 0.09, 0.06.", "The electrons with a U may settle in several states, and this is the lowest that a search found in this cell.", "The band gap is direct, at the zone-boundary point k = (0, 0, 1.5). Both edges of the gap belong to the majority spin. Here k is in the reciprocal axes of the conventional cell."]}, "run_times": {"relaxation_and_ground_state": ["The learned potential PET-MAD, first guess at the structure, which DFT may not use (18 atoms): 12 s on 4 vCPUs (AMD EPYC).", "r²SCAN+U single point, 9 runs (18 atoms): from 9 s (3×3×3 k-mesh, light settings) to 28 s (3×3×3 k-mesh, spin-polarised, light settings) on 4 vCPUs (Intel Xeon), summing to 3.0 min.", "r²SCAN+U single point, 9 runs (spin-polarised): from 9 s (36 atoms, 25 k-points, light settings) to 45 s (36 atoms, 32 k-points, light settings) on 16 vCPUs (Intel Xeon), summing to 3.7 min.", "r²SCAN+U search for the lowest filling of the orbitals, 2 runs (18 atoms, 2×2×2 k-mesh, spin-polarised, light settings): 25 s to 5.0 min each on 4 vCPUs (Intel Xeon).", "r²SCAN+U relaxation (18 atoms, 3×3×3 k-mesh, spin-polarised, 7 steps): 21 s on 16 vCPUs (Intel Xeon).", "r²SCAN+U single point with band energies, 2 runs (18 atoms, 128 k-points, spin-polarised): 12 s (bands at 3 k-points) and 34 s (bands at 32 k-points) on 16 vCPUs (Intel Xeon).", "Together these used 1.9 vCPU-hours."]}}